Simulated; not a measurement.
{"material": "amorphous Hf₆₅Sc₃₅ oxide", "nominal_atomic_percent": {"Hf": 23.01, "O": 64.6, "Sc": 12.39}, "how_its_cells_were_made": "The learned potential PET-MAD-S 1.6 cooled 6 melts of about 98 atoms (starting temperature 4200 to 4500 K) at 93 to 290 K/ps, with its pressure corrected to DFT's, to 45% of their starting temperature, and then to 300 K in a few ps. VASP, in r²SCAN+rVV10 without spin, then relaxed each glass's atoms and volume at 0 K. Springs kept the hot anions from pairing. So fast a quench leaves more disorder than a real glass has, and the composition may really crystallise or unmix.", "cell": "Number 6 of 6. One cell's values scatter about the glass's.", "atoms_in_the_cell": {"Hf": 22, "O": 62, "Sc": 12}, "structure": {"method": "A learned potential's quench, last relaxed in r²SCAN+rVV10 by our DFT code.", "cubic_cell_side_angstrom": 10.451, "positions_angstrom": {"Hf": [[9.58, 1.53, 1.79], [5.83, 2.72, 2.59], [0.95, 9.91, 4.02], [9.3, 5.37, 9.4], [1.94, 9.82, 0.71], [3.6, 8.07, 3.27], [3.95, 4.88, 9.52], [1.1, 2.26, 9.27], [0.97, 6.4, 4.37], [1.75, 6.09, 1.18], [8.94, 8.91, 5.85], [6.73, 9.45, 2.57], [8.11, 1.42, 4.76], [6.83, 6.7, 4.8], [1.87, 10.11, 7.39], [6.34, 3.39, 6.67], [2.07, 2.85, 2.08], [5.33, 0.67, 10.05], [1.04, 4.78, 7.12], [3.95, 0.72, 4.33], [5.54, 9.73, 6.63], [8.74, 1.12, 8.3]], "O": [[9.87, 0.32, 5.11], [5.17, 2.34, 0.67], [7.5, 8.53, 4.2], [4.7, 6.6, 4.57], [3.16, 6.66, 10.31], [1.62, 9.16, 9.3], [8.61, 9.61, 8.05], [0.02, 6.05, 2.6], [0.18, 10.04, 2.04], [6.51, 2.63, 4.61], [9.18, 2.85, 3.74], [3.55, 8.9, 7.39], [2.19, 8.11, 4.76], [5.74, 9.7, 8.63], [9.58, 1.55, 10.17], [2.4, 3.89, 8.56], [1.83, 8.08, 1.75], [0.3, 6.28, 8.12], [0.09, 6.58, 0.16], [1.75, 4.1, 3.67], [0.93, 1.57, 3.23], [6.95, 1.67, 9.09], [2.62, 4.27, 0.74], [8.22, 2.31, 6.67], [7.56, 4.54, 8.5], [4.63, 9.28, 4.76], [6.62, 5.2, 6.17], [0.37, 8.85, 6.86], [4.41, 6.25, 8.09], [2.79, 1.2, 8.5], [0.31, 0.99, 7.95], [5.34, 7.92, 2.26], [3.9, 9.76, 0.21], [5.57, 4.92, 0.17], [4.44, 3.72, 5.8], [5.25, 4.59, 2.78], [2.38, 5.75, 5.91], [2.2, 0.35, 5.46], [8.3, 7.11, 6.23], [5.56, 0.62, 3.06], [8.18, 5.1, 0.61], [6.7, 10.23, 0.65], [6.05, 7.4, 9.88], [7.67, 2.82, 1.64], [7.58, 5.78, 3.2], [0.09, 3.38, 1.47], [5.04, 3.4, 8.34], [1.78, 1.42, 0.59], [7.33, 10.33, 5.94], [7.81, 7.98, 1.47], [1.57, 2.9, 6.4], [8.22, 0.45, 2.92], [10.2, 8.2, 4.16], [5.86, 7.75, 6.58], [10.39, 4.94, 5.42], [2.7, 6.22, 3.04], [9.58, 9.02, 10.44], [8.4, 7.09, 8.91], [2.85, 10.06, 2.92], [10.27, 3.72, 8.61], [3.74, 2.47, 3.25], [4.7, 1.12, 6.26]], "Sc": [[9.81, 8.03, 1.71], [7.6, 8.76, 9.92], [10.29, 8.17, 8.78], [4.27, 8.11, 9.32], [3.46, 2.64, 7.16], [6.85, 3.48, 10.17], [3.8, 4.69, 4.17], [8.98, 4.53, 2.42], [3.8, 7.16, 6.31], [6.75, 6.42, 7.92], [0.52, 2.94, 4.74], [6.45, 6.3, 1.4]]}}, "density": {"method": "The volume that VASP's r²SCAN+rVV10 gave after the learned potential's quench.", "known_error": "It was 4% from the measured density (root mean square) in 45 oxide glasses and dense films.", "g_per_cm3": 7.94}, "thermal_conductivity": {"method": "Calculated by the harmonic theory of Allen and Feldman, in r²SCAN+rVV10 without spin, by our plane-wave PAW DFT code. That relaxed the cell's atoms again at its volume, to 0.003 eV/Å, and found its force constants by perturbation theory, at 500 eV and Γ. They were interpolated to 4×4×4 wavevectors, with the long-ranged forces of the Born charges. A mode's diffusivity sums its couplings to the others by the heat flux, and we gave that sum's delta function a Gaussian's standard deviation of 1.2 meV, which is four spacings of the lower half of the modes. The modes have Bose–Einstein statistics, and the structure is frozen at every temperature. Anharmonicity, the long free paths of sound waves, any electrons' heat and a film's interfaces are left out.", "known_error": "It usually reads low, and it failed its check on films. For about 55 bulk oxide glasses at room temperature, it gave a median 0.8 of the measured value, and 0.65 to 1.1 for eight in ten. About a quarter of those were measured as diffusivities, which we multiplied by our own heat capacities. For 19 oxide and nitride films the median was 0.8 too, but that range was 0.5 to 1.6, and it predicted the changes between one laboratory's films no better than assuming none. In–Zn and In–Ga–Zn oxides read 0.45 to 0.75, and no oxide of Hf or Zr could be checked. Other temperatures are nearly unchecked, and the cold values can be much lower still, as Si₃N₄'s was at 100 K.", "at_300_k_w_per_m_k": 0.914, "along_x_y_and_z_at_300_k_w_per_m_k": [0.925, 0.865, 0.951], "by_temperature_w_per_m_k": {"100 K": 0.426, "150 K": 0.611, "200 K": 0.749, "250 K": 0.846, "300 K": 0.914, "400 K": 0.997, "500 K": 1.04, "600 K": 1.07}}, "dielectric_response": {"method": "Perturbation theory in r²SCAN+rVV10 by our DFT code, on a shifted 2×2×2 mesh, with the ions' part from the harmonic modes at Γ. One soft mode can dominate that part in a cell.", "known_error": "These weren't themselves checked against measurements. In 356 oxide cells both constants were a median 2% above those of a method in VASP, whose static constant erred by about 25% against measured oxides. That one was 1.6 to 1.8 times too high for five of nine films with much La or Zr, and only 0.4 to 0.6 of the four highest measured constants, those of Nb₂O₅, SrTa₂O₆, LaLuO₃ and a bismuth borate.", "electronic_dielectric_constant": 4.5, "static_dielectric_constant": 22.9, "mean_born_charges_e": {"Hf": 5.1, "O": -2.55, "Sc": 3.84}}, "notes_on_the_results": {"remarks": ["1 of the 6 melts showed Bragg peaks at first, and ended amorphous only when cooled again, faster."]}, "run_times": ["r²SCAN+rVV10 relaxation, perturbation theory with a field and Allen–Feldman sums in our DFT code (96 atoms): 671 s on 16 vCPUs (AMD EPYC)."]}